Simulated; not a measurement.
{"formula": "PbS", "space_group": "Fm-3m", "property": "the electronic and static permittivities, Born charges and optical vibrations at Γ", "method": {"name": "the dielectric response, starting from the crystal as relaxed in HSE06+D3", "program": "our DFT code", "run_in": "HSE06+D3", "as_run": ["Our DFT code calculated the response to a field and the vibrations at Γ by perturbation theory in HSE06+D3, for the relaxed crystal."], "by_quantity": ["birefringence: HSE06+D3, of the electrons alone, at long wavelengths; in size", "refractive index: HSE06+D3, of the electrons alone, at long wavelengths"], "in_general": "Perturbation theory gives the electronic permittivity and, except in most magnets, the Born charges. Where it can't take the ground state's functional, another stands in. Harmonic vibrations give the ions' part. Against measurements, r²SCAN's electronic permittivity was typically 5% off (HSE06's 2%), at worst 31% high or 66% low, and the top frequency 3%. Across 120 crystals, r²SCAN's static permittivity was typically 4% off below 20, and 21% above. Our DFT code gives the electrons' response and force constants. A repeat uses VASP. Our own scripts take slopes where runs give only forces or Berry phases, impose symmetry and sum rules, find the modes, and apply Gonze and Lee's formulas."}, "notes": ["Our DFT code calculated the response to a field and the vibrations at Γ by perturbation theory in HSE06+D3, for the relaxed crystal."], "values": {"electronic_permittivity": 14.27, "static_permittivity": 130.3, "refractive_index": 3.778, "birefringence": 0, "lowest_optical_vibration_at_Γ_in_cm⁻¹": 78, "highest_vibration_at_Γ_without_the_longitudinal_shift_in_cm⁻¹": 78, "highest_vibration_at_Γ_with_the_longitudinal_shift_in_cm⁻¹": 235}, "structure": {"cell": {"a": 5.871}, "sites": [["Pb", "4a", 0, 0, 0], ["S", "4b", 0.5, 0.5, 0.5]], "relaxed_in": "HSE06+D3", "starting_structure": "a measured one from the Crystallography Open Database"}, "notes_on_the_results": {"notes": ["Electronic permittivity ε∞, with the ions held: 14.27. Well below the gap and above the vibrations, the mean gives a refractive index of 3.778.", "Born charges in e, as means over directions: Pb +4.49, S −4.49.", "Static permittivity, with the ions free and the cell held: 130. The ions' part comes from the vibration at 78 cm⁻¹, whose kinetic energy is 87% S and 13% Pb.", "Optical vibrations at Γ, without the longitudinal shift, in cm⁻¹: 78* (×3). Those marked * are infrared-active. With the field that a long polar wave brings, the highest frequency in any direction is 235 cm⁻¹."]}, "run_times": {"this_calculation": ["Our DFT code, HSE06+D3 DFPT Γ-point phonons with their ground state (2 atoms, 9×9×9 k-mesh): 4.1 min on 16 vCPUs (Intel Xeon).", "Our DFT code, HSE06 single point (2 atoms, 6×6×6 k-mesh): 28 s on 16 vCPUs (Intel Xeon).", "Our DFT code, HSE06 DFPT permittivity and Born charges with their ground state (2 atoms, 6×6×6 k-mesh, 8×8×8 non-uniform k-mesh for the field's response in a reduced basis, 3×3×3 k-mesh for the exact exchange in that response): 27 s on 16 vCPUs (Intel Xeon).", "Together these used 80 vCPU-minutes."]}}